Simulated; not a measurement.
{"formula": "RaPdF6", "space_group": "R-3m", "property": "spin–orbit splittings at the band edges", "method": {"name": "r²SCAN with spin–orbit coupling", "program": "dft", "known_error": "In our tests on 11 semiconductors with no atom heavier than tellurium, r²SCAN's split-off energies were typically 5% under the measured ones (in Carrier and Wei, arXiv:cond-mat/0403409), while its gaps are usually too narrow, and its spin splittings have had only one test against measurement (Sakano et al., arXiv:1205.3005)."}, "notes": ["The bands, and so the gap, were made self-consistent with spin–orbit coupling, with no atom moved.", "The crystal has an inversion, which with time reversal keeps every level twofold, so no band's spins are split.", "Coordinates of k are in the reciprocal axes of the conventional cell.", "The remaining notes are on the crystal's structure and ground state.", "Rough estimates, from structures that learned potentials relaxed, put some other structures of this formula higher, and DFT didn't calculate them.", "Nearly all the compounds of Ra from which the hull is built are copies of like elements' compounds, so a missing competing phase is likelier than usual.", "In our tests on compounds of Rh, Ir, Pd, Pt or Au with oxygen or a halogen, the gap in r²SCAN was typically 30 to 50% narrower than HSE06's, which may itself be too wide."], "structure": {"cell": {"a": 7.601, "c": 7.336}, "sites": [["Ra", "3a", 0, 0, 0], ["Pd", "3b", 0, 0, 0.5], ["F", "18h", 0.1154, 0.8846, 0.6591]], "relaxed_in": "r²SCAN", "starting_structure": "a guess, made by putting other elements into another crystal's structure, with its cell estimated from like compounds, by learned potentials and a fit to DFT's volumes"}, "values": {"r²SCAN_gap_without_the_coupling_eV": 2.58, "r²SCAN_gap_with_the_coupling_eV": 2.56, "valence_top_at": "zone-boundary point k = (0.5, 0.5, 0)", "conduction_bottom_at": "Γ", "valence_spin_splitting_meV": 0, "valence_spin_splitting_coefficient_α_eV_Å": 0, "conduction_spin_splitting_meV": 0, "conduction_spin_splitting_coefficient_α_eV_Å": 0}, "ground_state": {"method": "r²SCAN", "program": "dft", "energy_above_hull_meV_per_atom": 0, "magnetic_order": "none"}, "notes_on_the_results": {"notes": ["Without the coupling, neither edge is a threefold level that lies clear of the other bands, so no split-off energy is given."]}, "run_times": {"this_property": ["r²SCAN+SOC single point with band energies (8 atoms, 108 k-points, with a search for the band edges over many further k-points): 36 s on 16 vCPUs (AMD EPYC)."]}}